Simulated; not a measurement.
{"formula": "Er(HSO4)3", "space_group": "P2_1/c", "property": "orbital make-up of the electronic states", "method": {"name": "r²SCAN, with Löwdin's projections of the states", "program": "our DFT code", "known_error": "In our tests on 61 crystals, our DFT code and VASP agreed within 0.05 eV on a centre and 1 point on a share nine times in ten, but another choice of orbitals often changes a share by 10 to 60% of itself, and typically moves a centre by 0.1 eV, or by 0.3 for an early metal's d and 0.7 for a metal's p."}, "notes": ["Our DFT code projects the states on free atoms' orbitals, made orthogonal by Löwdin's method, and our own script averages over energy, so counts and shares are approximate.", "A shell's centre is the mean energy of the middle 80% of its filled states, over all its element's atoms, and its marks are the means around their 10% and 90% points. Its count includes its share of the bonds, so a formally empty shell has one too.", "Energies are from the valence-band top, and states are counted down to −12 eV. A shell may have gaps between its marks, so its centre is a mean and needn't be a level. Weight in a distant band can pull a mark far out, and the centre too.", "The shares of the highest filled and the lowest empty state are means over any states that are degenerate with them. Those within 0.3 eV can differ, since a flatter band nearby can outweigh that state.", "The rest of the states lies in shells that aren't named, such as most elements' outer s, or in no orbital, as between the atoms. At the lowest empty state it is so large that the named shells are a poor description. Most metals' empty p shells aren't projected on, so their neighbours' counts and shares take in part of that weight.", "The d shell of Er is wide enough to take in part of the neighbours' states, so its weight in the filled states can be too high.", "The remaining notes are on the crystal's structure and ground state.", "Er is calculated as trivalent, with its 4f electrons held in the core, so their moment and levels are left out. Its PAW file is pslibrary's, regenerated with an added f projector that was set by agreement with VASP.", "The gap in r²SCAN is usually too narrow, but the 4f levels that are left out, above all Pr's and Tb's, can really lie inside a wide gap, and make the real one narrower still."], "caution": "Some of these results are doubtful; see the notes after them.", "structure": {"cell": {"a": 5.202, "b": 13.547, "c": 13.242, "beta": 110.67}, "sites": [["Er", "4e", 0.2505, 0.1942, 0.4784], ["H", "4e", 0.0188, 0.5039, 0.3881], ["H", "4e", 0.2204, 0.6526, 0.7835], ["H", "4e", 0.3636, 0.578, 0.3097], ["S", "4e", 0.1152, 0.5605, 0.8909], ["S", "4e", 0.2108, 0.6248, 0.4907], ["S", "4e", 0.4508, 0.7019, 0.2274], ["O", "4e", 0.0188, 0.1945, 0.0458], ["O", "4e", 0.0721, 0.6036, 0.7777], ["O", "4e", 0.1273, 0.0865, 0.5838], ["O", "4e", 0.1394, 0.0451, 0.3807], ["O", "4e", 0.1676, 0.5519, 0.393], ["O", "4e", 0.1764, 0.7118, 0.1459], ["O", "4e", 0.2191, 0.5675, 0.5836], ["O", "4e", 0.3331, 0.213, 0.3169], ["O", "4e", 0.3612, 0.607, 0.967], ["O", "4e", 0.4764, 0.7303, 0.8167], ["O", "4e", 0.4725, 0.6704, 0.5011], ["O", "4e", 0.4884, 0.5944, 0.2708]], "relaxed_in": "r²SCAN", "starting_structure": "a calculated one from the Materials Project"}, "values": {"filled_shells": {"Er 5d": {"electrons_per_atom": 1.2, "centre_eV": -4.58, "lower_mark_eV": -8.2, "upper_mark_eV": -1.1}, "H 1s": {"electrons_per_atom": 0.4, "centre_eV": -8.22, "lower_mark_eV": -10.1, "upper_mark_eV": -3.9}, "S 3p": {"electrons_per_atom": 1.3, "centre_eV": -6.23, "lower_mark_eV": -8.5, "upper_mark_eV": -3.3}, "O 2p": {"electrons_per_atom": 4.9, "centre_eV": -2.94, "lower_mark_eV": -7.3, "upper_mark_eV": -0.4}}, "shares_within_0.3_eV_of_the_valence_band_top_percent": {"O 2p": 98, "the rest": 1}, "shares_within_0.3_eV_of_the_conduction_band_bottom_percent": {"Er 5d": 73, "S 3p": 8, "O 2p": 6, "H 1s": 1, "the rest": 12}, "shares_of_the_highest_filled_state_percent": {"O 2p": 98, "the rest": 1}, "shares_of_the_lowest_empty_state_percent": {"Er 5d": 27, "H 1s": 14, "O 2p": 6, "S 3p": 3, "the rest": 50}}, "ground_state": {"method": "r²SCAN", "program": "our DFT code", "energy_above_hull_meV_per_atom": 0, "magnetic_order_without_4f_moments": "none"}, "notes_on_the_results": {"notes": ["What a shell has below the lowest energy that is counted, as in the 2s bands of N, O and F, is left out, so its count can be short. That limit may run through a band here, so the marks and centres of H 1s may depend on it."]}, "run_times": {"this_property": ["Our DFT code, r²SCAN single point with density of states (76 atoms, 45 k-points, 220-point k-mesh for the density of states): 5.3 min on 16 vCPUs (AMD EPYC)."]}}